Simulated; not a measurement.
{"formula": "Sr2YFe2GaO7", "space_group": "Cc", "property": "effective masses", "method": {"name": "r²SCAN+U without spin–orbit coupling or phonons, as the bare bands' conductivity masses, averaged over each edge's carriers at 300 K", "program": "The DFT code and BoltzTraP2 26.3.1"}, "notes": ["A carrier's mass is the harmonic mean over directions.", "The distance to the next band is the least at one k-point, among the states within 0.1 eV of the edge.", "The moments are held in their order, which a real crystal may have lost at 300 K. Another order, even of nearly the same energy, can halve or double a heavy mass.", "Values are capped at 50 mₑ. A heavier mass is only rough, and the interpolation's noise can make it far too light.", "These masses can depend strongly on the U, and with the same U two codes differed by a quarter in one of our tests. Real carriers in such a crystal may hop as small polarons, which are left out.", "The remaining notes are on the crystal's structure and ground state.", "In our tests on oxides, the gap in r²SCAN with a U missed measured ones by 0.5 eV on average, and was about as often too wide as too narrow.", "r²SCAN+U can choose the wrong magnetic order, or give one to a crystal that really has none."], "caution": "Some of these results are doubtful; see the notes after them.", "structure": {"cell": {"a": 22.639, "b": 5.846, "c": 5.566, "beta": 101.95}, "sites": [["Sr", "4a", 0, 0.2157, 0], ["Sr", "4a", 0.1926, 0.2241, 0.1622], ["Y", "4a", 0.3453, 0.2898, 0.3293], ["Fe", "4a", 0.2658, 0.2416, 0.7376], ["Fe", "4a", 0.4265, 0.224, 0.933], ["Ga", "4a", 0.0956, 0.3244, 0.5621], ["O", "4a", 0.0232, 0.189, 0.5641], ["O", "4a", 0.0959, 0.3953, 0.2305], ["O", "4a", 0.1678, 0.1876, 0.6875], ["O", "4a", 0.2788, 0.4519, 0.0165], ["O", "4a", 0.2801, 0.0577, 0.4656], ["O", "4a", 0.4086, 0.4404, 0.6599], ["O", "4a", 0.4174, 0.0665, 0.2325]], "relaxed_in": "r²SCAN+U (U = 2.5 eV on Fe)", "starting_structure": "a calculated one from the Materials Project"}, "values": {"electron_mass_mₑ": 0.55, "electron_masses_by_direction_mₑ": {"along b": 0.51, "at 2° from c": 0.52, "at 2° from the normal to the bc plane": 0.63}, "electron_density_of_states_mass_mₑ": 0.54, "effective_density_of_conduction_states_at_300_K_per_cm3": 9.8e+18, "distance_to_the_next_conduction_band_of_its_spin_eV": 0.05, "hole_mass_mₑ": 6.4, "hole_masses_by_direction_mₑ": {"along b": 4.2, "along c": 4.4, "normal to the bc plane": "over 50"}, "hole_density_of_states_mass_mₑ": 6.9, "effective_density_of_valence_states_at_300_K_per_cm3": 4.5e+20, "distance_to_the_next_valence_band_of_its_spin_eV": 0.0}, "ground_state": {"method": "r²SCAN+U", "program": "dft", "energy_above_hull_meV_per_atom": 59, "magnetic_order": "antiferromagnetic"}, "notes_on_the_results": {"notes": ["Holes: 4.15 mₑ along b, 4.36 along c and over 870 normal to the bc plane, with a harmonic mean of 6.36. Their density-of-states mass, with all bands and valleys, is 6.89 mₑ. Two bands of one spin meet at the edge, to within 5 meV.", "The magnetic cell is twice as large as the crystal's primitive cell. That folds the bands, so the next band can be the same one, brought from another wavevector.", "The remaining notes are on the crystal's structure and ground state.", "The crystal's relaxation moved far from the starting structure.", "The lowest calculated mixture of competing phases rests on the fitted energy of Fe, with which that metal's compounds are usually off by 0.1 eV for each of its atoms, and seldom by over 0.3. Alloys and other metal-rich compounds of Fe are left out in r²SCAN+U, and one of them might lower the mixture."], "on_the_method": {"known_error": "We have no test on magnets or on bands as narrow as its holes', whose masses depend strongly on the functional and the U, and whose real carriers often hop as small polarons."}}, "run_times": {"this_property": ["r²SCAN+U single point with band energies, 8 runs (52 atoms, 60 k-points, spin-polarised): from 1.9 min (bands at 28 k-points) to 9.3 min (bands at 160 k-points) on 16 vCPUs (AMD EPYC), summing to 52 min.", "BoltzTraP2, band interpolation and Boltzmann transport (52 atoms, 12 bands, 442 irreducible k-points): 13 s on 4 vCPUs (AMD EPYC).", "Together these used 14 vCPU-hours."]}}